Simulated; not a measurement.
{"formula": "Bi2Ir2O7", "space_group": "Fd-3m", "property": "surface energy and work function", "of": {"face": "(1 1 0)", "terminations": ["2 O, with BiIr at 0.32 Å beneath it as cut", "BiIrO3, with 2 O at 1.51 Å beneath it as cut"]}, "method": {"name": "r²SCAN on a slab", "program": "dft", "known_error": "In our r²SCAN tests, work functions were 0.2 eV too low on average and up to 0.7 (37 faces of 16 crystals), and five elements' mean surface energies within 21% of measurement; compounds' are untested."}, "notes": ["The surface stress is rough: in our test on one face of a metal, it went from 0.8 to 1.9 N/m with the mesh and the thickness.", "The cut breaks 10.6 Bi–O (2.24 to 2.53 Å) and 7.9 Ir–O (2.01 Å) bonds per nm², for the two new faces together.", "The slab's two sides differ, so its energy and stress are their means, and any pair of numbers is in the order of the terminations.", "The slab is bare and stoichiometric. A learned potential (PET-OMat) chose its cut and starting positions, from which r²SCAN relaxed it, with its middle held. A reconstruction may have been missed, and no other thickness was tried.", "The values leave out spin–orbit coupling."], "structure": {"origin_choice": 2, "cell": {"a": 10.334}, "sites": [["Bi", "16c", 0, 0, 0], ["Ir", "16d", 0.5, 0.5, 0.5], ["O", "8a", 0.125, 0.125, 0.125], ["O", "48f", 0.4191, 0.125, 0.125]], "relaxed_in": "r²SCAN", "starting_structure": "a calculated one from the Materials Project", "slab": {"atoms": 66, "thickness_A": 11.0, "surface_cell": {"a": 7.31, "b": 10.33, "gamma": 90.0}}}, "values": {"mean_surface_energy_J_per_m2": 1.3, "work_function_eV": [4.68, 4.53], "mean_tensile_surface_stress_averaged_over_directions_N_per_m": 1.3, "outer_atoms_move_out_from_slab_middle_A": [{"O": -0.09}, {"O": {"least": -0.13, "greatest": 0.05}, "Bi": 0.0, "Ir": -0.21}]}, "ground_state": {"method": "r²SCAN", "program": "dft", "energy_above_hull_meV_per_atom": 0, "magnetic_order": "none"}, "notes_on_the_results": {"notes": ["Another cut of this face gives 1.26 J/m²."]}, "run_times": {"this_property": ["The learned potential PET-OMat, first guess at the structure, which DFT may not use (22 atoms): 7 s on 4 vCPUs (Intel Xeon).", "The learned potential PET-OMat, screening and relaxations of candidate slabs, 5 runs: from 51 s (at most 112 atoms, 1 face) to 5.3 min (at most 112 atoms, 7 faces) on 16 vCPUs, summing to 14 min.", "r²SCAN relaxation in a fixed cell, 4 runs (cell with vacuum): from 4.0 min (44 atoms, 25 k-points, 5 steps) to 26 min (66 atoms, 20 k-points, 9 steps) on 16 vCPUs (Intel Xeon), summing to 62 min.", "r²SCAN single point, 7 runs: from 32 s (22 atoms, 704 k-points) to 7.0 min (66 atoms, 48 k-points, cell with vacuum) on 16 vCPUs, summing to 16 min.", "Together these used 25 vCPU-hours.", "These runs were for 4 cuts of its faces together."]}}